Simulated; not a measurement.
{"formula": "Hf2Au3", "space_group": "I4/mmm", "property": "electric field gradients and quadrupole couplings", "method": {"name": "r²SCAN", "program": "dft", "known_error": "These runs use's own PAW data, which differ from the ground state's."}, "notes": ["The gradients are for atoms at rest. Vzz is the tensor's principal value of largest size. A coupling is the size of eQVzz/h, for the isotope's tabulated quadrupole moment Q (Stone, IAEA, INDC(NDS)-0833, 2021). A site's number counts its element's sites in the structure's order.", "Spin–orbit coupling is left out, which can move the gradients at and beside Hf and Au. In our tests it moved some heavy elements' by next to nothing, and Bi's in Bi₂Se₃ by over half."], "caution": "Some of these results are doubtful; see the notes after them.", "structure": {"cell": {"a": 3.498, "c": 15.388}, "sites": [["Hf", "4e", 0, 0, 0.3931], ["Au", "2a", 0, 0, 0], ["Au", "4e", 0, 0, 0.1995]], "relaxed_in": "r²SCAN", "starting_structure": "a calculated one from the Alexandria database"}, "values": {"sites": {"Hf": {"Vzz_1e21_V_per_m2": -4.35, "asymmetry": 0.0, "isotope": "177Hf", "quadrupole_coupling_size_MHz": 354, "highest_NQR_line_MHz": 75.9}, "Au1": {"Vzz_1e21_V_per_m2": -1.94, "asymmetry": 0.0, "Vzz_axis": "along c (towards a neighbouring Au)", "isotope": "197Au", "quadrupole_coupling_size_MHz": 25.6, "highest_NQR_line_MHz": 12.8}, "Au2": {"Vzz_1e21_V_per_m2": -10.0, "asymmetry": 0.0, "Vzz_axis": "along c (along its bonds to Au and Hf)", "isotope": "197Au", "quadrupole_coupling_size_MHz": 132, "highest_NQR_line_MHz": 66.1}}}, "ground_state": {"method": "r²SCAN", "program": "dft", "energy_above_hull_meV_per_atom": 63, "magnetic_order": "none"}, "notes_on_the_results": {"notes": ["At Au1, a coarser mesh of k-points changes the gradient by 23%.", "By Löwdin's projections in the DFT code, Au1's d orbitals hold 9.54 electrons, and dxy + dx²−y² − (dxz + dyz)/2 − dz² is −0.05, with z along the axis of Vzz; Au2's d orbitals hold 9.53 electrons, and dxy + dx²−y² − (dxz + dyz)/2 − dz² is +0.03, with z along the axis of Vzz. These counts move charge from anions to cations, so they compare only between sites with like neighbours, and to about 0.03 electron. A positive imbalance makes Vzz more positive, but uneven p orbitals, which aren't counted, often outweigh it.", "The gradient at Au1 and Au2 is less sure than the known error says. Those of linear gold(I) were 11 to 38% too small, and those of square-planar gold(III) up to 1.9 mm/s off, most of all where the measured one is near zero.", "At Hf, a coarser mesh of k-points may change the gradient by up to a quarter, or by 0.04 × 10²¹ V/m² where it is small."]}, "run_times": {"this_property": ["r²SCAN single point with electric field gradients (5 atoms, 4,608 k-points): 72 s on 4 vCPUs (Intel Xeon).", "r²SCAN single point with electric field gradients on a coarser k-mesh as a check (5 atoms, 1,944 k-points): 54 s on 4 vCPUs (Intel Xeon).", "r²SCAN single point (5 atoms, 1,125 k-points): 21 s on 4 vCPUs (Intel Xeon).", "Together these used 9.8 vCPU-minutes."]}}